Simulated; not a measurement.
{"formula": "ScMg3Rh3", "space_group": "Cmmm", "property": "optical response and colour of a metal", "method": {"name": "r²SCAN", "program": "dft", "known_error": "In our tests on 21 metals, its reflectance near 633 nm missed the measured one by 4 percentage points in the median, but by 19 to 28 in copper, TiN and AuAl₂, and in an earlier test by 38 in VN."}, "notes": ["The spectrum is that of independent particles, without local fields or spin–orbit coupling. The free electrons' damping isn't calculated, but taken as 0.1 eV. The transitions between bands are smeared by 0.1 eV, and their lifetimes, which would smooth peaks and dips, are left out.", "A reflectance is a flat surface's at normal incidence, and the colour is that of its mirror reflection in daylight. They and ε are means over polarisations. The film is free-standing and has that mean ε, and the sunlight is AM1.5G. The sphere is far smaller than the wavelength, and a value for a range is a mean over photon energy.", "The lowest plasmon is taken as the first energy at which ε₁ rises through zero with an ε₂ under 2, or under 5 if that zero is sharp."], "values": {"unscreened_plasma_energy_of_free_electrons_eV": 4.73, "least_unscreened_plasma_energy_over_polarisations_eV": 4.64, "polarisation_of_plasmon_and_onset": "none, as they are those of the mean ε", "lowest_plasmon_eV": null, "interband_onset_eV": null, "reflectance_percent": {"450 nm": 49, "550 nm": 52, "633 nm": 52, "650 nm": 52}, "permittivity_at_633_nm": {"ε1": -1.2, "ε2": 17}, "interband_ε2": {"0.5 eV": 40, "0.75 eV": 29, "1 eV": 16, "1.25 eV": 14, "1.5 eV": 20, "2 eV": 16, "3 eV": 10, "5 eV": 6.7}, "plasmonic_quality_−ε1/ε2_at_633_nm": 0.07, "colour_CIELAB": {"L*": 77, "a*": -1, "b*": 3, "C*": 3}, "sunlight_absorbed_by_an_opaque_piece_percent": 43, "daylight_through_a_10_nm_film_percent": 29, "width_of_hyperbolic_range_eV": 0.0, "absorption_of_a_small_sphere_in_water_um2_per_um3": {"400 to 700 nm": 20, "700 to 1350 nm": 7.5}, "mean_interband_ε2_from_800_to_2500_nm": 22}, "structure": {"cell": {"a": 8.793, "b": 8.936, "c": 6.185}, "sites": [["Sc", "4i", 0, 0.2371, 0], ["Mg", "4g", 0.2494, 0, 0], ["Mg", "4h", 0.2512, 0, 0.5], ["Mg", "4j", 0, 0.2463, 0.5], ["Rh", "4k", 0, 0, 0.2527], ["Rh", "8m", 0.25, 0.25, 0.2512]], "relaxed_in": "r²SCAN", "starting_structure": "a calculated one from the Alexandria database"}, "ground_state": {"method": "r²SCAN", "program": "dft", "energy_above_hull_meV_per_atom": 71, "magnetic_order": "none"}, "notes_on_the_results": {"notes": ["The free electrons' plasma energy is 4.73 eV (4.6 along a, 4.8 along b and 4.7 along c). The mean ε₁ first rises through zero at 1.32 eV, but with an ε₂ of 17 that is too damped to count as a plasmon. The mean ε has no plasmon up to 24 eV.", "Up to 8 eV, the mean ε₂ of the transitions between bands has a local peak of 20 at 1.5 eV. It is already over 1 at 0.3 eV, the lowest energy that is looked at, so no onset is given.", "At 633 nm, by axis, ε is −1.9 + 18i along a, −4.5 + 17i along b and 2.9 + 15i along c. Depending on the polarisation, it reflects 54% along a, 57% along b and 47% along c, a contrast of 10 points.", "The absorption of a small sphere of it in water has no strong, clear peak between 0.5 and 5 eV, but rises to 78 μm² per μm³ by 5 eV. The sphere's plasmon needs ε₁ near −3.5 and a small ε₂.", "From 1.70 eV to 2.44 eV, ε₁ is negative for one polarisation and positive for another, and that is the widest of several such stretches. But to count as hyperbolic it has to be larger in size than ε₂ in both, and no such range is 0.05 eV wide. Within that stretch it comes nearest at 1.96 eV, where ε is −1.9 + 18i along a, −4.5 + 17i along b and 2.9 + 15i along c."]}, "run_times": {"this_property": ["r²SCAN single point with independent-particle optics (14 atoms, 250 k-points, 206 bands, k·p interpolation between the k-points): 5.0 min on 4 vCPUs (Intel Xeon)."]}}